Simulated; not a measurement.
{"formula": "AgVBr4", "space_group": "C2/c", "property": "effective masses", "method": {"name": "r²SCAN+U+rVV10 without spin–orbit coupling or phonons, as the bare bands' conductivity masses, averaged over each edge's carriers at 300 K", "program": "The DFT code and BoltzTraP2 26.3.1"}, "notes": ["A carrier's mass is the harmonic mean over directions.", "The distance to the next band is the least at one k-point, among the states within 0.1 eV of the edge.", "A density-of-states mass is that of one band with both spins which would hold as many carriers.", "The moments are held in their order, which a real crystal may have lost at 300 K. Another order, even of nearly the same energy, can halve or double a heavy mass.", "These masses can depend strongly on the U, and with the same U two codes differed by a quarter in one of our tests. Real carriers in such a crystal may hop as small polarons, which are left out.", "Coordinates of k are in the reciprocal axes of the conventional cell.", "The remaining notes are on the crystal's structure and ground state.", "In our tests on five chlorides and bromides, the gap in r²SCAN with a U was up to 1.5 eV too narrow.", "r²SCAN+U+rVV10 can choose the wrong magnetic order, or give one to a crystal that really has none."], "caution": "Some of these results are doubtful; see the notes after them.", "structure": {"cell": {"a": 7.565, "b": 15.877, "c": 6.462, "beta": 124.75}, "sites": [["Ag", "4e", 0, 0.1974, 0.25], ["V", "4e", 0, 0.9385, 0.25], ["Br", "8f", 0.2379, 0.1739, 0.7572], ["Br", "8f", 0.2362, 0.0517, 0.2365]], "relaxed_in": "r²SCAN+U+rVV10 (U = 1 eV on V)", "starting_structure": "a calculated one from the Alexandria database"}, "values": {"electron_mass_mₑ": 5.5, "electron_masses_by_direction_mₑ": {"at 8° from a": 3.1, "along b": 8.1, "at 8° from the normal to the ab plane": 9.6}, "electron_density_of_states_mass_mₑ": 2.9, "effective_density_of_conduction_states_at_300_K_per_cm3": 1.2e+20, "conduction_bottom_at": "Γ", "distance_to_the_next_conduction_band_of_its_spin_eV": 0.0, "distance_to_the_conduction_bottom_of_the_other_spin_eV": 1.29, "hole_mass_mₑ": 2.2, "hole_masses_by_direction_mₑ": {"along b": 1.5, "at 4° from the normal to the ab plane": 2.6, "at 4° from a": 3.5}, "hole_density_of_states_mass_mₑ": 2.2, "effective_density_of_valence_states_at_300_K_per_cm3": 8.1e+19, "valence_top_at": "near k = (0.04, 1, 0.35)", "distance_to_the_next_valence_band_of_its_spin_eV": 0.0, "distance_to_the_valence_top_of_the_other_spin_eV": 0.06}, "ground_state": {"method": "r²SCAN+U+rVV10", "program": "dft", "energy_above_hull_meV_per_atom": 40, "magnetic_order": "ferromagnetic"}, "notes_on_the_results": {"notes": ["The gap of these bands, 0.86 eV, is well under HSE06's, 1.86, but HSE06 can overstate the gaps of such compounds, so either may be the nearer."], "on_the_method": {"known_error": "We have no test on magnets or on bands as narrow as its electrons', whose masses depend strongly on the functional and the U, and whose real carriers often hop as small polarons."}}, "run_times": {"this_property": ["r²SCAN+U+rVV10 single point with band energies, 7 runs (12 atoms, 128 k-points, spin-polarised): from 13 s (bands at 1 k-point) to 64 s (bands at 320 k-points) on 16 vCPUs (Intel Xeon), summing to 4.4 min.", "BoltzTraP2, band interpolation and Boltzmann transport (12 atoms, 9 bands, 483 irreducible k-points): 25 s on 4 vCPUs (AMD EPYC).", "Together these used 72 vCPU-minutes."]}}